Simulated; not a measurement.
{"formula": "HgSb4S8", "space_group": "C2/c", "property": "relaxed structure and ground state", "method": {"name": "r²SCAN0", "program": "dft", "in_general": "The crystal is relaxed with density functional theory in a plane-wave PAW code, using r²SCAN0, a hybrid of r²SCAN with a quarter of exact exchange, with spin. DFT starts from a learned potential's guess (PET-MAD or PET-OMat) where that lies near the starting structure, and from the starting structure too where the guess goes far. A few collinear magnetic orders are tried wherever a moment survives, and the relaxation keeps the starting symmetry unless such an order lowers it. All this is at 0 K, for perfectly ordered crystals, without zero-point energy, spin–orbit coupling, a Hubbard U or long-range dispersion forces. Here r²SCAN relaxes each crystal first and searches its magnetic orders. r²SCAN0 then relaxes it again on a coarser k-mesh, and its energy is corrected to the usual mesh by the change that r²SCAN shows between the two. In HSE06, where we tested it, that leaves an error of about 2 meV per atom in an insulator, and up to 20 in a metal. Where both functionals give a crystal no moments and a gap of over 0.15 eV, and r²SCAN shows that the coarser mesh displaces its structure, that is corrected in the same way.", "caveats": ["Here k is in the reciprocal axes of the conventional cell. r²SCAN0 is meant for wide gaps. In our tests, those that it put under 5 eV were 0.8 eV too wide on average."]}, "values": {"volume_Å3_per_atom": 26.33, "density_g_per_cm3": 4.58, "formation_energy_eV_per_atom": -0.28, "band_gap_eV": 3.15, "least_direct_gap_eV": 3.46, "magnetic_order": "none"}, "structure": {"cell": {"a": 21.992, "b": 4.232, "c": 30.24, "beta": 103.37}, "sites": [["Hg", "4a", 0, 0, 0], ["Hg", "4e", 0, 0.4999, 0.25], ["Sb", "8f", 0.07, 0.1316, 0.8686], ["Sb", "8f", 0.0712, 0.3696, 0.1182], ["Sb", "8f", 0.2163, 0.3996, 0.0436], ["Sb", "8f", 0.2171, 0.1567, 0.7918], ["S", "8f", 0.0382, 0.025, 0.6709], ["S", "8f", 0.0366, 0.4768, 0.4216], ["S", "8f", 0.0905, -0.0044, 0.5584], ["S", "8f", 0.0889, 0.494, 0.3096], ["S", "8f", 0.184, 0.4531, 0.2295], ["S", "8f", 0.1848, 0.0274, 0.9795], ["S", "8f", 0.2233, 0.0287, 0.6486], ["S", "8f", 0.2232, 0.482, 0.8986]], "relaxed_in": "r²SCAN0", "starting_structure": "a measured one from the Crystallography Open Database", "before_relaxation": {"space_group": "C2/c", "cell": {"a": 21.426, "b": 3.995, "c": 30.154, "beta": 104.26}, "sites": [["Hg", "4a", 0, 0, 0], ["Hg", "4e", 0, 0.4966, 0.25], ["Sb", "8f", 0.0747, 0.062, 0.8695], ["Sb", "8f", 0.0751, 0.4411, 0.1194], ["Sb", "8f", 0.2133, 0.435, 0.0423], ["Sb", "8f", 0.2137, 0.1015, 0.7917], ["S", "8f", 0.0394, 0.0128, 0.6727], ["S", "8f", 0.0387, 0.4879, 0.4226], ["S", "8f", 0.0936, 0.0013, 0.5595], ["S", "8f", 0.0937, 0.4915, 0.3101], ["S", "8f", 0.1814, 0.4673, 0.2278], ["S", "8f", 0.1817, 0.0138, 0.978], ["S", "8f", 0.2224, 0.0226, 0.6487], ["S", "8f", 0.2219, 0.4866, 0.8986]]}}, "measured": ["Measured at an unlisted temperature: a = 21.426 Å, b = 3.995 Å, c = 30.154 Å and β = 104.26° (Borisov et al., Crystallography Reports 55, 224, 2010; COD 9017849). The relaxed volume is 9.5% larger. In the measured cell, the relaxed fractional coordinates put every atom within 0.30 Å of its measured place."], "notes_on_the_results": {"notes": ["Relaxed HgSb₄S₈: space group C2/c, 52 atoms in the primitive cell, 26.33 Å³ per atom, 4.58 g/cm³", "Neighbours: Hg1 and Hg2 have 2 S at 2.33 to 2.34 Å (179 to 180° apart) [2 more S at 3.35 to 3.38 Å]. Sb1 and Sb2 have 5 S (3 at 2.44 to 2.53 and 2 at 3.19 to 3.32 Å) [SbS₃ trigonal pyramid; more S from 3.60 Å]. Sb3 and Sb4 have 6 S (3 at 2.45 to 2.52 and 3 at 3.18 to 3.35 Å) [SbS₃ trigonal pyramid; more S from 3.48 Å]. S1, S2, S5 and S6 have 3 Sb (2 at 2.44 to 2.53 and 1 at 3.18 to 3.27 Å, the nearest two 92 to 102° apart). S3 and S4 have 1 Hg at 2.33 to 2.34 Å and 3 Sb (1 at 2.49 and 2 at 3.27 to 3.35 Å). S7 and S8 have 1 S at 2.06 Å and 2 Sb (1 at 2.52 and 1 at 3.26 to 3.31 Å). The shortest Sb–Sb distance is 3.55 Å and Hg–Sb 3.88 Å.", "The strongest bonds, judged by their lengths, form layers, and the shortest contact between those is Sb–S at 3.34 Å.", "DFT ends in this structure both from the starting structure and from a learned potential's guess. Those two relaxations were in r²SCAN, from whose result r²SCAN0 went on.", "Formation energy: −0.280 eV per atom, from bcc Hg (space group Im-3m; r²SCAN0 puts this form 18 meV per atom lower than α-Hg), rhombohedral Sb (space group R-3m) and orthorhombic S₈ (space group Fddd).", "Magnetism: no moments.", "r²SCAN had relaxed the crystal to 25.41 Å³ per atom.", "Band gap (r²SCAN0): 3.15 eV, indirect, from a point near k = (0, 0.24, 0) to a point near k = (0.33, 0, −0.37). The least direct gap is 3.46 eV, at a point near k = (0.45, 0.24, 0.17). On this structure r²SCAN's gap is 1.81 eV, and its least direct gap is 2.09 eV. Here k is in the reciprocal axes of the conventional cell. r²SCAN0 is meant for wide gaps. In our tests, those that it put under 5 eV were 0.8 eV too wide on average."]}, "run_times": {"this_calculation": ["The learned potential PET-MAD, first guess at the structure, which DFT may not use (52 atoms): 16 s on 4 vCPUs (Intel Xeon).", "r²SCAN single point, 4 runs (52 atoms): from 12 s (12 k-points) to 28 s (40 k-points) on 16 vCPUs, summing to 88 s.", "r²SCAN relaxation, 4 runs (52 atoms): from 36 s (12 k-points, 7 steps) to 71 s (12 k-points, 14 steps) on 16 vCPUs, summing to 3.7 min.", "r²SCAN0 relaxation (52 atoms, 12 k-points, 9 steps): 8.7 min on 32 vCPUs (AMD EPYC).", "r²SCAN single point with band energies, 4 runs (52 atoms, 12 k-points): from 33 s (bands at 25 k-points) to 59 s (bands at 51 k-points) on 16 vCPUs, summing to 3.1 min.", "r²SCAN0 single point with band energies (52 atoms, 12 k-points, bands at 3 k-points): 1.9 min on 32 vCPUs (AMD EPYC).", "Together these used 7.9 vCPU-hours."]}}